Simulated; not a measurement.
{"formula": "Ta4Ir5Sb5", "space_group": "I-4", "property": "dielectric response", "method": {"name": "r²SCAN perturbation theory, at 0 K", "program": "dft"}, "notes": ["In our tests on crystals that have gaps under 1.5 eV and no Pb or Bi, the electronic permittivity was up to 40% off.", "The indices and the reflectance, at normal incidence, hold well below the gap and above the vibrations, and the polarisability is by Clausius and Mossotti's relation. A single permittivity is a mean over directions, and the single index and the reflectance follow from the mean electronic permittivity. The principal indices are listed lowest first, and the birefringence is their spread.", "Tensors have x along a and y in the plane of a and b, and a Born tensor is that of the atom at its site's listed position, with a row for each direction of the field. An element's sites are numbered in the structure's order.", "The listed frequencies are harmonic, at Γ and transverse, with each degenerate set given once. Stability away from Γ wasn't calculated.", "The static permittivity is for a cell that keeps its shape, so it leaves out any part from a piezoelectric strain.", "The values leave out spin–orbit coupling."], "caution": "Some of these results are doubtful; see the notes after them.", "structure": {"cell": {"a": 9.732, "c": 6.221}, "sites": [["Ta", "8g", 0.0974, 0.1983, 0.2538], ["Ir", "2a", 0, 0, 0], ["Ir", "8g", 0.1089, 0.715, 0.4758], ["Sb", "2c", 0, 0.5, 0.25], ["Sb", "8g", 0.089, 0.2185, 0.7572]], "relaxed_in": "r²SCAN", "starting_structure": "a calculated one from the Open Quantum Materials Database"}, "values": {"static_permittivity": 22.2, "electronic_permittivity": 16.1, "ionic_permittivity": 6.07, "refractive_index": 4.01, "principal_refractive_indices": [4.002, 4.002, 4.027], "birefringence": 0.026, "reflectance_below_the_gap": 0.361, "electronic_polarisability_Å3_per_formula_unit": 58.7, "static_permittivity_tensor": [[22.2, 0, 0], [0, 22.2, 0], [0, 0, 22.1]], "electronic_permittivity_tensor": [[16.0, 0, 0], [0, 16.0, 0], [0, 0, 16.2]], "born_charges_e": [{"site": "Ta", "mean": 3.84, "tensor": [[3.81, 0.13, -0.07], [0.24, 3.95, -0.35], [0.15, 0.08, 3.76]]}, {"site": "Ir1", "mean": -5.75, "tensor": [[-5.58, -0.88, 0], [0.88, -5.58, 0], [0, 0, -6.07]]}, {"site": "Ir2", "mean": -5.31, "tensor": [[-5.54, 0.51, -0.43], [-0.1, -5.19, -0.81], [-0.03, -0.06, -5.19]]}, {"site": "Sb1", "mean": 2.0, "tensor": [[1.99, 0.01, 0], [-0.01, 1.99, 0], [0, 0, 2.02]]}, {"site": "Sb2", "mean": 2.41, "tensor": [[2.47, -0.12, 0], [-0.05, 2.31, 0.2], [-0.07, 0.16, 2.44]]}], "infrared_active_frequencies_cm-1": [91, 105, 112, 114, 129, 131, 132, 145, 153, 153, 164, 166, 181, 188, 188, 200, 208, 210, 217, 219], "permittivity_that_each_adds": [0.0, 0.08, 0.0, 0.04, 0.05, 0.03, 0.0, 0.03, 0.02, 0.01, 0.06, 0.34, 0.75, 0.28, 2.37, 0.0, 0.81, 1.11, 0.0, 0.07], "other_optical_frequencies_cm-1": [100, 112, 114, 136, 153, 169, 180, 213, 220], "highest_polar_longitudinal_frequency_cm-1": 232}, "ground_state": {"method": "r²SCAN", "program": "dft", "energy_above_hull_meV_per_atom": 0, "magnetic_order": "none"}, "notes_on_the_results": {"notes": ["The k-mesh may be coarse for the vibrations. It wasn't refined further, since a small error in their forces would change the static permittivity by under 4%.", "Of the 6.07 that the ions add to the mean permittivity, 2.37 comes from the vibration at 188 cm⁻¹ (kinetic energy 43% Ir, 36% Sb and 21% Ta), 1.11 from that at 210 cm⁻¹ (48% Sb, 39% Ir and 12% Ta) and 0.81 from that at 208 cm⁻¹ (54% Sb and 45% Ir). The lowest vibration that adds 0.1 or more is at 166 cm⁻¹ (45% Ir, 29% Ta and 26% Sb), and adds 0.34. The polar vibrations' mean frequency, weighted by what each adds and taken over inverse squares, is 188 cm⁻¹.", "The lowest optical vibration's kinetic energy is 48% Ir, 37% Sb and 14% Ta, and the highest one's 60% Sb, 21% Ir and 19% Ta.", "The remaining notes are on the crystal's structure and ground state.", "Without spin–orbit coupling, a narrow gap in r²SCAN of a compound of Sb, Te, Hg or Tl can be too wide as well as too narrow."], "on_the_method": {"known_error": "In our tests against measurements, in r²SCAN, electronic permittivities over 5, in transition metals' compounds, were typically 16% too high (12 crystals), and static ones from 20 to 40 were 16% off (20, mostly measured at room temperature)."}}, "run_times": {"this_property": ["r²SCAN DFPT Γ-point phonons, permittivity and Born charges with their ground state (14 atoms, 48 k-points, further k-points of its own for the field's response): 42 s on 16 vCPUs (AMD EPYC)."]}}